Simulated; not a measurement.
{"formula": "Sr3Rh4Zn4", "space_group": "I-43m", "property": "optical response and colour of a metal", "method": {"name": "r²SCAN", "program": "dft", "known_error": "In our tests on 21 metals, its reflectance near 633 nm missed the measured one by 4 percentage points in the median, but by 19 to 28 in copper, TiN and AuAl₂, and in an earlier test by 38 in VN."}, "notes": ["The spectrum is that of independent particles, without local fields or spin–orbit coupling. The free electrons' damping isn't calculated, but taken as 0.1 eV. The transitions between bands are smeared by 0.1 eV, and their lifetimes, which would smooth peaks and dips, are left out.", "A reflectance is a flat surface's at normal incidence, and the colour is that of its mirror reflection in daylight. They and ε are means over polarisations. The film is free-standing and has that mean ε, and the sunlight is AM1.5G. The sphere is far smaller than the wavelength, and a value for a range is a mean over photon energy."], "caution": "Some of these results are doubtful; see the notes after them.", "values": {"unscreened_plasma_energy_of_free_electrons_eV": null, "lowest_plasmon_eV": null, "interband_onset_eV": null, "reflectance_percent": {"450 nm": 54, "550 nm": 57, "633 nm": 63, "650 nm": 63}, "permittivity_at_633_nm": {"ε1": -8.8, "ε2": 17}, "interband_ε2": {"0.5 eV": 21, "0.75 eV": 29, "1 eV": 61, "1.25 eV": 60, "1.5 eV": 34, "2 eV": 16, "3 eV": 9.1, "5 eV": 5.2}, "plasmonic_quality_−ε1/ε2_at_633_nm": 0.51, "colour_CIELAB": {"L*": 80, "a*": 3, "b*": 4, "C*": 5}, "sunlight_absorbed_by_an_opaque_piece_percent": 38, "daylight_through_a_10_nm_film_percent": 30, "absorption_of_a_small_sphere_in_water_um2_per_um3": {"400 to 700 nm": 22, "700 to 1350 nm": 3.4}, "mean_interband_ε2_from_800_to_2500_nm": 44}, "structure": {"cell": {"a": 7.736}, "sites": [["Sr", "6b", 0, 0.5, 0.5], ["Rh", "8c", 0.1232, 0.1232, 0.1232], ["Zn", "8c", 0.3061, 0.3061, 0.3061]], "relaxed_in": "r²SCAN", "starting_structure": "a calculated one from the Open Quantum Materials Database"}, "ground_state": {"method": "r²SCAN", "program": "dft", "energy_above_hull_meV_per_atom": 0, "magnetic_order": "none"}, "notes_on_the_results": {"notes": ["In this method it is a semimetal, whose few free carriers depend on how the Fermi level is smeared. Their plasma energy comes out about 0.8 eV, which is too rough to count as a value, and the plasmon gets none either.", "Up to 8 eV, the mean ε₂ of the transitions between bands has local peaks of 69 at 1.1 eV, 6.6 at 3.8 eV and 4.2 at 6.8 eV. It is already over 1 at 0.3 eV, the lowest energy that is looked at, so no onset is given.", "Between 0.5 and 5 eV, a small sphere of it in water absorbs with its most prominent peak at 3.46 eV, where its cross-section for each volume is 76 μm² per μm³ and ε is −2.6 + 4.7i. The sphere's plasmon needs ε₁ near −3.5 and a small ε₂.", "The remaining notes are on the crystal's structure and ground state.", "The ground state's bands, in r²SCAN, touch or overlap only slightly, and that functional can close a real gap."]}, "run_times": {"this_property": ["r²SCAN single point with independent-particle optics (11 atoms, 7×7×7 k-mesh, 174 bands, k·p interpolation between the k-points): 82 s on 4 vCPUs (AMD EPYC)."]}}